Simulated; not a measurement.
{"material": "PtTeS on Mo₀.₇₅W₀.₂₅Se₂", "family": "stacked monolayers of transition-metal dichalcogenides", "design": {"first": "Mo0.75W0.25Se2", "second": "PtTeS"}, "what": "The band offsets of one monolayer on another. The barrier for an electron is the second sheet's conduction edge less the first's, and for a hole the first's valence edge less the second's. Where a sheet's two faces are of different elements, the one named last faces the other sheet. A polar sheet's free structure may be given either way up. No sheet's stability was tested. Structures are Cartesian, in Å.", "method": "Each free sheet is relaxed in r²SCAN+rVV10 within its structure type, after a rough relaxation in PBEsol. Its band edges against the vacuum are HSE06's, with r²SCAN's shift by spin–orbit coupling. A slightly strained common cell, relaxed in r²SCAN+rVV10, adds the dipole that joining makes. It stands for a twisted or incommensurate stack, on which the spacing and binding depend. The sheets' mixing of states and screening of each other are left out, as are excitons, and an alloy is one ordered cell. All is in VASP, without spin polarisation.", "check_against_measurements": {"summary": "Five measured barriers for electrons, all between dichalcogenides of Mo, W or Pt, were missed by 0.07 eV on average, and the difference between two that share a sheet by 0.13 eV, against 0.29 for predicting no change. Three are differences of excitons' energies that neglect their binding, so are probably too small (Baranowski 2017, Catanzaro 2023, Zhao 2024), one is converted from a valence offset (Li 2021, with Goryca 2019's gaps), and the only one from tunnelling spectra was missed by 0.26 eV (Zhang 2025). No polar sheet, no sheet of Zr, Hf or Pd, and no gap or binding energy was checked.", "properties": {"barrier for electrons": {"bar": "missed, with only five measured junctions and four independent changes, where it asks for six of each (their error in a change was 0.13 eV, against 0.29 for predicting none)", "least_change_taken_as_resolved": "0.3 eV"}}, "failed": {"barrier for holes": "an error in a change of 1.12 eV, against a bar of 0.35 and 1.07 for predicting no change, mostly through three doubtful measurements among nine"}}, "first": {"name": "Mo0.75W0.25Se2", "formula": "Mo3WSe8", "structure_type": "trigonal prisms, with the metals ordered in a 2×2 cell", "edges_against_the_facing_vacuum_eV": {"r2SCAN": {"valence": -5.492, "conduction": -3.923}, "HSE06": {"valence": -5.688, "conduction": -3.773}, "HSE06_with_spin_orbit_shift": {"valence": -5.556, "conduction": -3.78}}, "edges_in_this_cell's_zone": ["K", "K"], "gap_eV": 1.776, "least_direct_gap_eV": 1.776, "vacuum_rise_from_far_to_facing_side_eV": -0.0, "before_relaxing": {"symbols": ["Se", "Mo", "Se", "Se", "Mo", "Se", "Se", "Mo", "Se", "Se", "W", "Se"], "cell": [[6.7072, 0.0, 0.0], [-3.3536, 5.808606, 0.0], [0.0, 0.0, 17.349461]], "positions": [[-0.0, 1.936202, 7.0], [0.0, 0.0, 8.674731], [-0.0, 1.936202, 10.349461], [-1.6768, 4.840505, 7.0], [-1.6768, 2.904303, 8.674731], [-1.6768, 4.840505, 10.349461], [3.3536, 1.936202, 7.0], [3.3536, 0.0, 8.674731], [3.3536, 1.936202, 10.349461], [1.6768, 4.840505, 7.0], [1.6768, 2.904303, 8.674731], [1.6768, 4.840505, 10.349461]]}, "relaxed": {"symbols": ["Se", "Mo", "Se", "Se", "Mo", "Se", "Se", "Mo", "Se", "Se", "W", "Se"], "cell": [[6.615529, 0.0, 0.0], [-3.307764, 5.729216, 0.0], [0.0, 0.0, 17.323961]], "positions": [[0.001049, 1.910344, 7.00189], [-3.303195, 5.726578, 8.661981], [0.001049, 1.910344, 10.322072], [-1.653882, 4.774347, 7.0], [-1.653882, 2.869885, 8.661981], [-1.653882, 4.774347, 10.323961], [3.306716, 1.910344, 7.00189], [-0.00457, 5.726578, 8.661981], [3.306716, 1.910344, 10.322072], [1.653882, 4.773136, 7.00189], [1.653882, 2.864608, 8.661981], [1.653882, 4.773136, 10.322072]]}}, "second": {"name": "PtTeS", "formula": "PtTeS", "structure_type": "octahedra, like CdI₂", "edges_against_the_facing_vacuum_eV": {"r2SCAN": {"valence": -6.576, "conduction": -5.498}, "HSE06": {"valence": -6.78, "conduction": -5.339}, "HSE06_with_spin_orbit_shift": {"valence": -6.597, "conduction": -5.367}}, "edges_in_this_cell's_zone": ["Γ", "K"], "gap_eV": 1.23, "least_direct_gap_eV": 1.786, "vacuum_rise_from_far_to_facing_side_eV": 1.621, "before_relaxing": {"symbols": ["S", "Pt", "Te"], "cell": [[3.4463, 0.0, 0.0], [-1.72315, 2.984583, 0.0], [0.0, 0.0, 17.243592]], "positions": [[-0.0, 1.989722, 7.0], [0.0, 0.0, 8.359818], [1.72315, 0.994861, 10.243592]]}, "relaxed": {"symbols": ["S", "Pt", "Te"], "cell": [[3.755893, 0.0, 0.0], [-1.877947, 3.252699, 0.0], [0.0, 0.0, 16.6527]], "positions": [[-0.0, 2.168466, 7.0], [-0.0, 0.0, 8.208981], [1.877947, 1.084233, 9.6527]]}}, "alignment": "type II, with electrons in PtTeS and holes in Mo₀.₇₅W₀.₂₅Se₂, 0.42 eV apart", "barriers_from_first_into_second_eV": {"electron": -1.358, "hole": 0.812}, "stack": {"principal_strains": [[0.0118, 0.0118], [-0.0114, -0.0114]], "spacing_A": 3.338, "rigid_binding_meV_per_A2": 16.53, "rise_of_second_sheet_by_the_dipole_eV": 0.229, "before_relaxing": {"symbols": ["Se", "Mo", "Se", "Se", "Mo", "Se", "Se", "Mo", "Se", "Se", "W", "Se", "Se", "Mo", "Se", "Se", "Mo", "Se", "Se", "Mo", "Se", "Se", "W", "Se", "Se", "Mo", "Se", "Se", "Mo", "Se", "Se", "Mo", "Se", "Se", "W", "Se", "Se", "Mo", "Se", "Se", "Mo", "Se", "Se", "Mo", "Se", "Se", "W", "Se", "S", "Pt", "Te", "S", "Pt", "Te", "S", "Pt", "Te", "S", "Pt", "Te", "S", "Pt", "Te", "S", "Pt", "Te", "S", "Pt", "Te", "S", "Pt", "Te", "S", "Pt", "Te", "S", "Pt", "Te", "S", "Pt", "Te", "S", "Pt", "Te", "S", "Pt", "Te"], "cell": [[13.387464, 0.0, 0.0], [-6.693731, 11.593885, 0.0], [0.0, 0.0, 23.315661]], "positions": [[0.001061, 1.932927, 7.00189], [-3.342243, 5.794273, 8.661981], [0.001061, 1.932927, 10.322072], [-1.673433, 4.830786, 7.0], [-1.673433, 2.903811, 8.661981], [-1.673433, 4.830786, 10.323961], [3.345805, 1.932927, 7.00189], [-0.004624, 5.794273, 8.661981], [3.345805, 1.932927, 10.322072], [1.673433, 4.82956, 7.00189], [1.673433, 2.898471, 8.661981], [1.673433, 4.82956, 10.322072], [-3.345804, 7.729869, 7.00189], [-6.689108, 11.591216, 8.661981], [-3.345804, 7.729869, 10.322072], [-5.020298, 10.627728, 7.0], [-5.020298, 8.700753, 8.661981], [-5.020298, 10.627728, 10.323961], [-0.00106, 7.729869, 7.00189], [-3.35149, 11.591216, 8.661981], [-0.00106, 7.729869, 10.322072], [-1.673433, 10.626503, 7.00189], [-1.673433, 8.695414, 8.661981], [-1.673433, 10.626503, 10.322072], [6.694794, 1.932927, 7.00189], [3.35149, 5.794273, 8.661981], [6.694794, 1.932927, 10.322072], [5.020299, 4.830786, 7.0], [5.020299, 2.903811, 8.661981], [5.020299, 4.830786, 10.323961], [10.039537, 1.932927, 7.00189], [6.689108, 5.794273, 8.661981], [10.039537, 1.932927, 10.322072], [8.367165, 4.82956, 7.00189], [8.367165, 2.898471, 8.661981], [8.367165, 4.82956, 10.322072], [3.347928, 7.729869, 7.00189], [0.004624, 11.591216, 8.661981], [3.347928, 7.729869, 10.322072], [1.673434, 10.627728, 7.0], [1.673434, 8.700753, 8.661981], [1.673434, 10.627728, 10.323961], [6.692672, 7.729869, 7.00189], [3.342243, 11.591216, 8.661981], [6.692672, 7.729869, 10.322072], [5.020299, 10.626503, 7.00189], [5.020299, 8.695414, 8.661981], [5.020299, 10.626503, 10.322072], [9.578244, 1.359117, 13.662961], [11.122952, 2.845512, 14.871942], [9.063342, 3.440071, 16.315661], [7.003732, 4.034629, 13.662961], [8.54844, 5.521024, 14.871942], [6.48883, 6.115582, 16.315661], [5.973927, 0.467279, 13.662961], [7.518635, 1.953675, 14.871942], [5.459024, 2.548233, 16.315661], [4.42922, 6.71014, 13.662961], [5.973928, 8.196536, 14.871942], [3.914318, 8.791094, 16.315661], [3.399415, 3.142791, 13.662961], [4.944123, 4.629187, 14.871942], [2.884512, 5.223745, 16.315661], [-4.324122, 11.169327, 13.662961], [3.914317, 1.061837, 14.871942], [1.854707, 1.656396, 16.315661], [1.854708, 9.385652, 13.662961], [3.399416, 10.872048, 14.871942], [1.339805, 11.466606, 16.315661], [0.824903, 5.818303, 13.662961], [2.36961, 7.304698, 14.871942], [0.31, 7.899257, 16.315661], [-0.204903, 2.250954, 13.662961], [1.339805, 3.737349, 14.871942], [-0.719805, 4.331908, 16.315661], [5.459025, 10.27749, 13.662961], [0.31, 0.17, 14.871942], [11.637854, 0.764559, 16.315661], [-1.749609, 8.493815, 13.662961], [-0.204902, 9.98021, 14.871942], [-2.264512, 10.574769, 16.315661], [10.60805, 4.926466, 13.662961], [-1.234707, 6.412861, 14.871942], [-3.294317, 7.00742, 16.315661], [8.033538, 7.601978, 13.662961], [-3.809219, 9.088373, 14.871942], [7.518635, 9.682932, 16.315661]]}, "relaxed": {"symbols": ["Se", "Mo", "Se", "Se", "Mo", "Se", "Se", "Mo", "Se", "Se", "W", "Se", "Se", "Mo", "Se", "Se", "Mo", "Se", "Se", "Mo", "Se", "Se", "W", "Se", "Se", "Mo", "Se", "Se", "Mo", "Se", "Se", "Mo", "Se", "Se", "W", "Se", "Se", "Mo", "Se", "Se", "Mo", "Se", "Se", "Mo", "Se", "Se", "W", "Se", "S", "Pt", "Te", "S", "Pt", "Te", "S", "Pt", "Te", "S", "Pt", "Te", "S", "Pt", "Te", "S", "Pt", "Te", "S", "Pt", "Te", "S", "Pt", "Te", "S", "Pt", "Te", "S", "Pt", "Te", "S", "Pt", "Te", "S", "Pt", "Te", "S", "Pt", "Te"], "cell": [[13.387464, 0.0, 0.0], [-6.693731, 11.593885, 0.0], [0.0, 0.0, 23.342662]], "positions": [[0.00324, 1.933326, 7.0], [-3.339453, 5.793942, 8.654243], [0.004744, 1.928179, 10.282794], [-1.672632, 4.83314, 7.001772], [-1.670722, 2.906555, 8.644088], [-1.663421, 4.829373, 10.299728], [3.346618, 1.932488, 7.004248], [-0.001581, 5.794669, 8.652134], [3.344551, 1.924798, 10.298626], [1.675267, 4.829571, 7.005529], [1.677203, 2.89678, 8.64871], [1.677262, 4.823017, 10.300675], [-3.34438, 7.72952, 7.007437], [-6.689461, 11.588306, 8.642679], [-3.345816, 7.729069, 10.30555], [-5.019672, 10.625461, 7.000261], [-5.022012, 8.697964, 8.651222], [-5.027881, 10.621298, 10.295155], [-0.002331, 7.731385, 7.006872], [-3.353115, 11.587283, 8.651004], [-0.000215, 7.73081, 10.305851], [-1.673083, 10.624671, 7.007426], [-1.673635, 8.694338, 8.656842], [-1.6766, 10.622932, 10.30578], [6.69498, 1.933765, 7.007179], [3.353216, 5.794167, 8.65548], [6.697684, 1.936409, 10.304693], [5.020286, 4.830729, 7.005457], [5.020481, 2.904076, 8.655041], [5.020343, 4.829209, 10.309914], [10.037203, 1.93574, 7.001393], [6.687847, 5.793397, 8.655592], [10.045229, 1.939893, 10.289582], [8.367194, 4.829967, 7.00719], [8.366782, 2.901692, 8.653006], [8.371053, 4.831205, 10.304531], [3.34724, 7.729637, 7.006541], [0.003241, 11.592419, 8.654398], [3.344308, 7.735039, 10.303112], [1.670907, 10.62809, 7.002571], [1.672018, 8.703866, 8.653699], [1.672202, 10.635637, 10.302723], [6.690472, 7.729031, 7.005247], [3.338566, 11.594209, 8.645287], [6.685215, 7.731588, 10.300847], [5.018776, 10.624804, 7.000867], [5.016784, 8.695375, 8.650712], [5.012619, 10.631172, 10.285919], [9.572416, 1.353069, 13.644237], [11.121174, 2.84631, 14.864908], [9.060234, 3.440318, 16.339767], [7.001021, 4.033184, 13.631807], [8.54795, 5.520061, 14.86332], [6.488445, 6.114191, 16.342662], [5.974945, 0.465949, 13.633428], [7.516912, 1.95227, 14.863266], [5.459445, 2.550037, 16.341173], [4.433247, 6.706577, 13.633001], [5.975883, 8.19494, 14.864027], [3.915012, 8.788185, 16.338138], [3.401863, 3.150896, 13.635824], [4.944915, 4.629807, 14.863573], [2.886502, 5.223841, 16.340057], [-4.314916, 11.176396, 13.640359], [3.915263, 1.062446, 14.862257], [1.857082, 1.658632, 16.337754], [1.855831, 9.376801, 13.634404], [3.39822, 10.870093, 14.863845], [1.339073, 11.466185, 16.337541], [0.818655, 5.822693, 13.635091], [2.369779, 7.305272, 14.861408], [0.310655, 7.898798, 16.336875], [-0.20804, 2.257003, 13.649346], [1.340205, 3.740413, 14.863288], [-0.720414, 4.333294, 16.336997], [5.46592, 10.270995, 13.64656], [0.311481, 0.170237, 14.865846], [11.637042, 0.764071, 16.336916], [-1.749298, 8.495386, 13.630556], [-0.205725, 9.979547, 14.860424], [-2.263481, 10.575901, 16.336876], [-2.790242, 4.929241, 13.637275], [-1.235048, 6.414429, 14.861541], [-3.296078, 7.007475, 16.337973], [8.038768, 7.599379, 13.635873], [-3.80656, 9.087564, 14.861055], [7.520068, 9.681477, 16.337897]]}}, "run_times": ["r²SCAN+rVV10 relaxation of a free sheet in VASP, on 5×5 k-points (12 atoms): 1,054 s on 16 vCPUs (AMD EPYC).", "r²SCAN and HSE06 bands of a free sheet in VASP, on 6×6 k-points (12 atoms): 244 s on 60 vCPUs (AMD EPYC).", "r²SCAN bands of a free sheet with spin–orbit coupling in VASP, on 6×6 k-points (12 atoms): 216 s on 60 vCPUs (AMD EPYC).", "r²SCAN+rVV10 relaxation of a free sheet in VASP, on 8×8 k-points (3 atoms): 341 s on 16 vCPUs (Intel Xeon).", "r²SCAN and HSE06 bands of a free sheet in VASP, on 12×12 k-points (3 atoms): 122 s on 16 vCPUs (AMD EPYC).", "r²SCAN bands of a free sheet with spin–orbit coupling in VASP, on 24×24 k-points (3 atoms): 206 s on 16 vCPUs (Intel Xeon).", "r²SCAN+rVV10 search for the stack's spacing in VASP, on 2×2 k-points (87 atoms): 1,316 s on 60 vCPUs (AMD EPYC).", "r²SCAN+rVV10 relaxation of the stack in VASP, on 2×2 k-points (87 atoms): 2,293 s on 60 vCPUs (Intel Xeon).", "r²SCAN+rVV10 energy and dipole of the stack in VASP, on 2×2 k-points (87 atoms): 1,477 s on 60 vCPUs (AMD EPYC).", "r²SCAN+rVV10 energy and dipole of the stack's lower sheet in VASP, on 2×2 k-points (48 atoms): 675 s on 60 vCPUs (Intel Xeon).", "r²SCAN+rVV10 energy and dipole of the stack's upper sheet in VASP, on 2×2 k-points (39 atoms): 339 s on 60 vCPUs (Intel Xeon)."]}